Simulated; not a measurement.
{"property": "binding of a point defect to a dislocation", "host": "GaAs", "host_structure": "zinc-blende", "dislocation": "perfect screw dislocation", "burgers_vector": "1/2⟨110⟩, 4.01 Å long", "line": "⟨110⟩", "form": "glide set, reconstructed with a double period, which in r²SCAN lies 0.04 eV/Å above the lowest form found", "defect": "Ni in place of Ga", "series": ["Substitutes for Ga, and its vacancy, at the perfect screw dislocation (glide set) in GaAs, by defect", "Ni in place of Ga at the dislocations of GaAs, by dislocation"], "definition": "The defect's energy in the perfect crystal less that at its best place found at the core, each over the same cell without it, so that a positive value means attraction. The defect is defined by the atoms added and removed, and may take any shape. The main value has the Fermi level at the middle of each method's own gap, and on each side the charge that HSE06 makes stable there, among those found. The cores' own bands keep their filling.", "cell": "A periodic cell of 576 atoms, 16.0 Å long along the line, has two straight dislocations of opposite sign. Each lies 20 Å from the nearest other, and the cell was strained to cancel its mean stress, except along the line. They were begun undissociated, and the cell is too small for widely split partials. One dislocation takes the defect.", "method": "Plane-wave PAW DFT in our DFT code, at 0 K, with no vibrations or spin–orbit coupling. Every run has a cutoff of 330 eV (the middle of its fade, and below the program's default for many elements), with our DFT code's larger frozen core for As, and Gaussian smearing of 0.01 eV. r²SCAN relaxed the structures, at its own lattice. The values in HSE06 and a dielectric-dependent r²SCAN hybrid (8.6% exact exchange, which is 1/ε∞ in r²SCAN) are single points on those. Each supercell's energy follows our DFT code's search for lower electronic states, magnetic ones included. The reference is a perfect supercell of 576 atoms with the same length along the line. Forces are under 0.02 eV/Å, at the k-point (¼, ¼, ¼). Charged cells have Kumagai and Oba's correction, with r²SCAN's static permittivity (a mean of 13.7), and the two cells are aligned by the potential at the atoms farthest from the cores. A charge counts only where our own test finds its carriers bound to the defect, and not spread through the cell or along a core. A carrier that only a hybrid's own relaxation would trap is missed.", "search": "At the core the learned potential PET-OMat made 63 relaxations, from unlike sites and from random leaps. At each charge of the main search another learned potential relaxed 43 starts. DFT relaxed 18 structures: the lowest of those and some sites picked for their strain or bonding, and at other charges its own lowest and some with a bond opened. The perfect crystal was searched likewise, with 4 in DFT.", "known_errors": "This kind of calculation missed its small check against measurements. In Si, r²SCAN binds neutral O 44% and neutral B 90% more strongly than measured, and neutral Au 53% more weakly, though measurements average over sites. A weaker check of sites, mostly against images of nitride alloys, passed with 9 of 10: in eight cases in GaN, AlN and diamond (four from one experiment) r²SCAN puts the solute on the observed side of the core, as its size alone would, and in GaN it picks the dislocation that gathers more Al, but not the one that gathers more Mg. Binding energies in other hosts, and the charge levels, are unchecked. In 15 repeats, a cell with 1.8 times the atoms changed r²SCAN's binding by 0.025 eV (3%) on average, and by up to 0.08 eV (20%) for a charged dopant in GaAs. In 5, a longer line changed it by 0.016 eV (1%) on average. In 29 random cases, two searches from different seeds, one twice as wide and neither with exchanges of atoms, gave main values within 0.05 eV in 25. For a vacancy and an interstitial in SiC they differed by 0.6 and 0.7 eV (19 and 66%). In 6 cases the energy at some charge differed by over 0.1 eV, so the other charges and the levels are less sure. On 67 bindings in 14 semiconductors, r²SCAN in VASP differed by 0.024 eV (2%) on average, and at most by 0.18 eV (43%), for Cu in InP. That leaves out five in which VASP ended in another spin state, and those in which it gave no value. In 58 tests of r²SCAN, PBEsol and RPBE on small cells, these settings gave forces within 0.5% of those at 600 eV with the default cores.", "charge": {"at_the_core": -1, "in_the_perfect_crystal": -1}, "binding_energy_eV": {"r²SCAN": 0.49, "HSE06": 0.51, "dielectric-dependent r²SCAN hybrid": 0.48}, "agreement": "All find attraction. They span 0.03 eV, or 6% of their mean size.", "by_charge": {"+2": {"r²SCAN at the core": "leaves holes in a band", "r²SCAN in the perfect crystal": "not calculated"}, "+1": {"r²SCAN at the core": "4 As at 2.37–2.46 Å, 2.0 μB", "r²SCAN in the perfect crystal": "leaves holes in a band"}, "0": {"r²SCAN at the core": "4 As at 2.33–2.40 Å, 1.0 μB", "r²SCAN in the perfect crystal": "4 As at 2.35 Å, 3.0 μB", "binding_eV": {"r²SCAN": 0.53, "HSE06": 0.6}}, "−1": {"r²SCAN at the core": "4 As at 2.35–2.47 Å, 2.0 μB", "r²SCAN in the perfect crystal": "4 As at 2.35–2.37 Å, 2.0 μB", "binding_eV": {"r²SCAN": 0.49, "HSE06": 0.51}}, "−2": {"r²SCAN at the core": "4 As at 2.33–2.42 Å, 1.0 μB", "r²SCAN in the perfect crystal": "4 As at 2.32–2.35 Å, 1.0 μB, and metastable, as freeing carriers to a band gains 0.08 eV"}}, "charge_levels": {"about": "Transitions between the charges that count, in eV above the perfect crystal's valence edge, so with no shallow, hydrogen-like ones. HSE06 has only the charges that r²SCAN makes stable in or near its gap, at the core or in the crystal. The core's are given only within the window in which the clean core stays neutral, as judged by the clean array's bands and by opening a bond to trap two carriers. Here it's narrowed by a deeper trap, which separate runs found by relaxing a guest's charged form without the guest.", "r²SCAN": {"crystal's_gap": 0.96, "in_the_perfect_crystal": {"0/−1": 0.29}, "window": [0.14, 0.79], "at_the_core": {"0/−1": 0.34, "−1/−2": 0.74}, "binding_eV_with_the_Fermi_level_at_the_window's_ends": [0.53, 0.54]}, "HSE06": {"crystal's_gap": 1.36, "in_the_perfect_crystal": {"0/−1": 0.11, "−1/−2": 1.26}, "window": [0.17, 1.1], "at_the_core": {"+1/−1": 0.41, "−1/−2": 1.06}, "binding_eV_with_the_Fermi_level_at_the_window's_ends": [1.0, 0.55]}}, "by_place": {"about": "r²SCAN's binding at each unlike place that it relaxed, with the charge 0 there and in the perfect crystal.", "columns": ["x from the core's middle (Å)", "y", "the clean site's volume (% over the crystal's)", "nearest atoms", "binding (eV)"], "rows": [[2.8, 0.5, 5.6, "4 As at 2.33–2.40 Å, with 1 μB, for 3 in the crystal", 0.53], [0.5, -2.8, 5.7, "4 As at 2.33–2.40 Å, with 1 μB, for 3 in the crystal", 0.51], [-3.0, -2.5, 2.4, "4 As at 2.30–2.48 Å, with 1 μB, for 3 in the crystal", 0.4], [2.9, 0.6, -0.4, "4 As at 2.32–2.39 Å, with 1 μB, for 3 in the crystal", 0.38], [-1.2, 0.7, 5.5, "3 As + 1 Ga at 2.30–2.66 Å, with 1 μB, for 3 in the crystal", 0.27], [-4.3, 0.7, -3.1, "4 As at 2.33–2.34 Å, with 1 μB, for 3 in the crystal", 0.2], [9.8, -9.3, 0.2, "4 As at 2.35–2.36 Å", 0.02, "between the dislocations"]]}, "structures_in_r²SCAN": {"about": "Of the main states. Atoms are given in Å from the guest, with z along the line, and at the core y normal to {111}. The crystal's nearest neighbours are 2.45 Å apart. A Löwdin charge depends on its basis, and suits only a comparison of the two places.", "clean_core": {"period_ang": 8.02, "in_8.02_ang_of_line": {"rings_of_3_4_5_or_7_atoms": {"5": 4, "7": 8}, "atoms_without_their_four_usual_neighbours": {"As bonded to 1 As and 3 Ga": 2, "Ga bonded to 3 As and 1 Ga": 2}}, "shortest_and_longest_bonds_ang": {"Ga–As": [2.39, 2.62], "As–As": [2.59, 2.59], "Ga–Ga": [2.61, 2.61]}, "least_and_greatest_bond_angle_deg": [91, 127]}, "at_the_core": {"ang_from_the_core's_middle": 2.7, "clean_site's_Voronoi_volume_percent_over_the_crystal's": 5.6, "clean_site's_neighbours": {"As": 4}, "electron's_potential_energy_at_the_clean_site_over_the_far_atoms'_eV": -0.14, "nearest_atoms": "4 As at 2.35–2.47 Å", "ang_off_its_site": 0.14, "host_atoms_that_moved_over_0.3_bonds": 0, "Lowdin_charge_e": 0.75, "moment_added_to_the_cell_muB": 2.0, "guest's_Hirshfeld_moment_muB": 1.16, "charge_correction_eV": 0.05, "atoms": ["Ni 0.00 0.00 0.00", "As 1.18 -0.64 1.93", "As -1.96 -0.82 -1.08", "As 1.33 -0.76 -1.86", "As -0.02 2.35 0.74", "Ga -3.65 0.25 0.36", "Ga -1.23 3.31 -1.09", "Ga 1.32 -3.10 1.66", "Ga 0.20 0.06 -3.83", "Ga -2.15 -3.23 -0.79", "Ga 2.24 3.32 0.56", "Ga 3.59 0.08 -1.87", "Ga 3.50 0.11 2.13", "As -0.02 2.49 -3.26", "Ga 0.24 0.10 4.13", "Ga 1.37 -3.18 -2.33", "As -1.00 -3.89 1.36", "As -2.05 -0.85 -3.65"]}, "in_the_perfect_crystal": {"nearest_atoms": "4 As at 2.35–2.37 Å", "ang_off_its_site": 0.1, "host_atoms_that_moved_over_0.3_bonds": 0, "Lowdin_charge_e": 0.81, "moment_added_to_the_cell_muB": 2.0, "guest's_Hirshfeld_moment_muB": 1.25, "charge_correction_eV": 0.05, "atoms": ["Ni 0.00 0.00 0.00", "As 1.12 -0.80 1.90", "As -0.07 2.36 -0.14", "As -2.25 -0.73 -0.14", "As 1.03 -0.73 -2.01", "Ga 0.00 0.00 3.91", "Ga -1.17 3.26 1.85", "Ga 3.42 0.00 1.94", "Ga -3.47 0.01 1.85", "Ga 2.21 3.26 -0.10", "Ga 1.14 -3.23 1.94", "Ga -2.34 -3.18 -0.10", "Ga 3.36 0.01 -2.08", "Ga 1.11 -3.18 -2.08", "Ga -0.03 0.01 -4.07", "Ga -3.50 0.01 -2.08", "Ga -1.19 3.29 -2.08"]}}, "run_times": ["r²SCAN relaxation of the host alone in the dipole's cell, with a search for lower electronic states, in our DFT code (576 atoms): 50 s on one H100.", "a search of a defect's sites and shapes, with the learned potential PET-OMat, 2 runs (576 atoms): 128 to 169 s each on 16 vCPUs (AMD EPYC, Intel Xeon).", "r²SCAN relaxation of the defect in the dipole's cell, with a search for lower electronic states, in our DFT code, 18 runs (576 atoms): 88 to 161 s each on one H100.", "relaxations with a learned potential, and not DFT, 9 runs (576 atoms): 4 to 9 s each on one shared H100.", "r²SCAN relaxation of the host after the guest has left, in the dipole's cell, with a search for lower electronic states, in our DFT code (576 atoms): 71 s on one H100.", "HSE06 single point of the defect in the dipole's cell, with a search for lower electronic states, in our DFT code, 4 runs (576 atoms): 232 to 405 s each on one H100.", "HSE06 single point of the host alone in the dipole's cell, with a search for lower electronic states, in our DFT code (576 atoms): 85 s on one H200.", "r²SCAN relaxation of carriers that the clean core traps, in the dipole's cell, with a search for lower electronic states, in our DFT code, 3 runs (576 atoms): 52 to 392 s each on one H200.", "HSE06 single point of carriers that the clean core traps, in the dipole's cell, with a search for lower electronic states, in our DFT code, 2 runs (576 atoms): 87 to 94 s each on one H200.", "r²SCAN relaxation of carriers that the clean core traps, in the dipole's cell, with a search for lower electronic states, in our DFT code (576 atoms): 57 s on one H100.", "dielectric-dependent r²SCAN hybrid single point of the defect in the dipole's cell, with a search for lower electronic states, in our DFT code (576 atoms): 400 s on one H100.", "dielectric-dependent r²SCAN hybrid single point of the host alone in the dipole's cell, with a search for lower electronic states, in our DFT code (576 atoms): 117 s on one H200.", "r²SCAN relaxation of the host alone in the perfect supercell, with a search for lower electronic states, in our DFT code (576 atoms): 41 s on one H100.", "r²SCAN relaxation of the defect in the perfect supercell, with a search for lower electronic states, in our DFT code, 4 runs (576 atoms): 97 to 126 s each on one H100.", "HSE06 single point of the defect in the perfect supercell, with a search for lower electronic states, in our DFT code, 3 runs (576 atoms): 352 to 444 s each on one H100.", "HSE06 single point of the host alone in the perfect supercell, with a search for lower electronic states, in our DFT code (576 atoms): 87 s on one H200.", "dielectric-dependent r²SCAN hybrid single point of the defect in the perfect supercell, with a search for lower electronic states, in our DFT code (576 atoms): 342 s on one H100.", "dielectric-dependent r²SCAN hybrid single point of the host alone in the perfect supercell, with a search for lower electronic states, in our DFT code (576 atoms): 114 s on one H200."]}